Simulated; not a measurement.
{"formula": "Fe4Co", "space_group": "Fmmm", "property": "electric field gradients and quadrupole couplings", "method": {"name": "r²SCAN", "program": "dft", "known_error": "In our tests on 74 crystals, none a known magnet or with a U, 83 quadrupole couplings lay typically 10% from the measured ones, but small ones can be far off, and in four salts with nearly degenerate d orbitals Fe's Mössbauer splittings were mostly 1.6 to 3 times too large."}, "notes": ["The gradients are for atoms at rest. Vzz is the tensor's principal value of largest size. A coupling is the size of eQVzz/h, for the isotope's tabulated quadrupole moment Q (Stone, IAEA, INDC(NDS)-0833, 2021). A site's number counts its element's sites in the structure's order.", "The gradients are those of the magnetic state, whose order, uneven filling of the orbitals or slight distortion can give a site a gradient or an asymmetry that the structure's symmetry forbids. Where it makes a site's atoms differ, the largest is given. An NQR line leaves out the hyperfine field of that order, which would split it.", "The remaining notes are on the crystal's structure and ground state.", "r²SCAN puts the magnetic metals Cr, Fe and Co too low in energy beside many of their compounds, so one that has been made can seem unstable, most of all where that element is among its competing phases.", "r²SCAN can give a metal moments that are too large, or that the real one lacks, and can choose the wrong order."], "caution": "Some of these results are doubtful; see the notes after them.", "structure": {"cell": {"a": 2.848, "b": 4.03, "c": 20.072}, "sites": [["Fe", "8i", 0, 0, 0.1997], ["Fe", "8i", 0, 0, 0.4015], ["Co", "4a", 0, 0, 0]], "relaxed_in": "r²SCAN", "starting_structure": "a calculated one from the Alexandria database"}, "values": {"sites": {"Fe1": {"Vzz_1e21_V_per_m2": -0.28, "asymmetry": 0.4}, "Fe2": {"Vzz_1e21_V_per_m2": 0.93, "asymmetry": 0.31}, "Co": {"Vzz_1e21_V_per_m2": -3.2, "asymmetry": 0.07, "Vzz_axis": "along c", "isotope": "59Co", "quadrupole_coupling_size_MHz": 32.5, "highest_NQR_line_MHz": 6.95}}}, "ground_state": {"method": "r²SCAN", "program": "dft", "energy_above_hull_meV_per_atom": 44, "magnetic_order": "ferromagnetic"}, "notes_on_the_results": {"notes": ["By Löwdin's projections, Co's d orbitals hold 7.73 electrons, and dxy + dx²−y² − (dxz + dyz)/2 − dz² is −0.08, with z along the axis of Vzz. These counts move charge from anions to cations, so they compare only between sites with like neighbours, and to about 0.03 electron. A positive imbalance makes Vzz more positive, but uneven p orbitals, which aren't counted, often outweigh it.", "At Fe1 and Fe2, a coarser mesh of k-points may change the gradient by up to a quarter, or by 0.04 × 10²¹ V/m² where it is small.", "The remaining notes are on the crystal's structure and ground state.", "The crystal lies 44 meV per atom above another structure of this formula, one from Alexandria in space group I4/mmm."]}, "run_times": {"this_property": ["r²SCAN single point with electric field gradients, 2 runs (5 atoms, spin-polarised): 59 s (3,456 k-points) and 76 s (6,400 k-points) on 16 vCPUs (AMD EPYC).", "r²SCAN single point (5 atoms, 1,600 k-points, spin-polarised): 82 s on 4 vCPUs (AMD EPYC).", "Together these used 41 vCPU-minutes."]}}